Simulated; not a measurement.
{"formula": "Cu2BeSiSe4", "space_group": "I-42m", "property": "point defect", "of": {"defect": "Be on Si's site"}, "method": {"name": "DD-RSH-CAM supercell at one k-point, with the atoms held where r²SCAN left them after a search in PBEsol, and corrected for its size", "program": "VASP 6.6.1, with our DFT code for the band gap and the permittivities, and pydefect 0.10.1 for the correction"}, "notes": ["Charges from 0 to −2 were calculated, in a supercell of 48 atoms whose images lie 10.1 Å apart. There, at one mean-value k-point, away from Γ, VASP relaxed nine defect structures with PBEsol, and then, with r²SCAN, the best at each charge that the defect held. A relaxation stops, often at its first step in the second functional, once it is predicted to gain under 4 meV more in the first or 8 meV in the second, and that gain is counted. One that runs out of steps may have up to 50 meV left. The size correction (after Kumagai and Oba) uses a static permittivity of 9.5 to 10.0 by axis.", "The remaining notes are on the crystal's structure and ground state.", "Another structure of this formula, one from our own calculations in space group I-4, lies 34 meV per atom below the crystal.", "r²SCAN puts Cu's and Ag's filled d levels too high, so such a compound's gap is typically 0.6 to 1.1 eV too narrow, and can close."], "caution": "Some of these results are doubtful; see the notes after them.", "structure": {"cell": {"a": 5.312, "c": 11.176}, "sites": [["Cu", "4d", 0, 0.5, 0.25], ["Be", "2a", 0, 0, 0], ["Si", "2b", 0, 0, 0.5], ["Se", "8i", 0.247, 0.247, 0.1187]], "relaxed_in": "r²SCAN", "starting_structure": "a calculated one, made by putting other elements into a structure from the Materials Project or the Crystallography Open Database and relaxing it with the learned potential PET-OMat"}, "values": {"stable_charges": null, "transition_levels": null}, "ground_state": {"method": "r²SCAN", "program": "our DFT code", "energy_above_hull_meV_per_atom": 37, "magnetic_order": "none"}, "notes_on_the_results": {"notes": ["VASP then ran DD-RSH-CAM on three of the defect's structures and on the perfect cell, with the atoms held. Those are the states that were stable in r²SCAN or might become so, and the hybrid hasn't tested any other charge. The valence-band top is the perfect cell's highest level, moved by r²SCAN's step from its k-point to the true top, and the gap of 2.1 eV is DD-RSH-CAM's by our DFT code. DD-RSH-CAM's share of exact exchange falls from 100% at short range to 13% at long range, which is the inverse of the crystal's electronic permittivity, and is half way between at 0.4 Å. In our tests DD-RSH-CAM gives Cu₂O its measured gap, but makes those of CuCl, CuBr and CuI 0.5 to 0.8 eV too wide.", "Its levels in DD-RSH-CAM aren't settled, since at a charge of 0 and −1 a carrier has a wide orbital, which in so small a cell gains up to 0.2 eV too much by exchange with itself.", "Counting from the valence-band top, the study from r²SCAN's energies, in HSE06's gap of 1.7 eV, has (0/−1) at 0.12 eV; (−1/−2) at 0.50 eV. That puts (0/−1) 1.58 eV and (−1/−2) 1.21 eV below HSE06's conduction-band bottom.", "These further numbers aren't settled. By DD-RSH-CAM's own states, at 0, −1 and −2, (0/−1) lies 0.39 eV above the valence-band top, and (−1/−2) lies 0.83 eV above the valence-band top. The energy of so spread a hole depends on the cell. At its one k-point, the perfect crystal's highest filled level lies 0.11 eV below the valence-band top, and the hole gains up to 0.24 eV by exchange with itself."], "on_the_method": {"known_error": "This sort of defect wasn't checked systematically, but donors' levels deeper than 0.1 eV were 0.4 eV from measured ones on average, and anion vacancies' 0.2 eV."}}, "run_times": {"this_property": ["Our DFT code, r²SCAN DFPT permittivity and Born charges with their ground state (8 atoms, 147 k-points, 9×9×9 k-mesh for the density and further k-points of its own for the field's response): 42 s on 16 vCPUs (AMD EPYC).", "Our DFT code, RPA@r²SCAN dielectric matrix at one q-point with its ground state (8 atoms, 4 k-points, 658 empty bands, 150 eV screening cutoff): 11 s on 16 vCPUs (AMD EPYC).", "Our DFT code, DD-RSH-CAM single point (8 atoms, 5×5×5 k-mesh): 52 s on 16 vCPUs (AMD EPYC).", "Our DFT code, DD-RSH-CAM's screened stand-in single point with band energies (8 atoms, 5×5×5 k-mesh, bands at 5 k-points): 1.7 min on 16 vCPUs (AMD EPYC).", "Our DFT code, r²SCAN single point (8 atoms, 75 k-points): 9 s on 4 vCPUs (AMD EPYC).", "Our DFT code, HSE06 single point with band energies (8 atoms, 5×5×5 k-mesh, bands at 5 k-points): 1.8 min on 16 vCPUs (AMD EPYC).", "Our DFT code, r²SCAN single point with band energies (8 atoms, 147 k-points, bands at 4 k-points): 9 s on 4 vCPUs (AMD EPYC).", "Our DFT code, r²SCAN DFPT Γ-point phonons, permittivity and Born charges with their ground state (8 atoms, 147 k-points, 9×9×9 k-mesh for the density and further k-points of its own for the field's response): 55 s on 16 vCPUs (AMD EPYC).", "pydefect, finite-size charge corrections, 9 runs: 2 s each on 4 vCPUs, summing to 18 s.", "Its runs, timed or not, include those on the perfect crystal, and the semilocal search for the defect's structures."]}}